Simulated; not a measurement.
{"material": "amorphous Sc₀.₉Nd₀.₁O₁.₅ on GaN", "family": "amorphous insulators on GaN and silicon carbide", "design": {"channel": "GaN", "host": "Sc", "guest": "Nd", "share": 0.1, "nitrogen": 0}, "what": "one cell of amorphous Sc₀.₉Nd₀.₁O₁.₅", "formula": "Nd4Sc38O63", "method": "Quenched from the melt with the learned potential PET-MAD, which also gave the vibrations, and relaxed with its cell in r²SCAN (our DFT code). The gap with vibrations is from one snapshot, so its difference from the gap at rest is noisy. A gap is at Γ. It passes over one filled level for every 20 anions, and up to as many empty ones that are spread over fewer than ten atoms. Our DFT code is version 0.2.0, and VASP is version 6.6.1, in our patched build r10. PET-MAD gives forces in two ways, as the gradient of its energy and by a quicker direct prediction, which needn't agree with it. This cell was quenched with the gradient, and the glasses in the method's own check against measurements with the direct forces. The optical permittivity is from r²SCAN in VASP.", "check_against_measurements": {"summary": "Barriers for holes were compared with 18 photoemission values from three groups, mostly of simple oxides on GaN. A change of insulator within one group's values was 0.63 eV off, against 1.03 eV for predicting no change, but among the metal oxides alone it was hardly better than predicting no change. Barriers for electrons failed the same check (1.6 eV off, no better than no change), and oxynitrides, the interface's own dipole and the other properties are unchecked.", "properties": {"barrier for holes": {"bar": "missed, with an error in a change of 0.63 eV, where 0.5 was allowed and predicting no change gives 1.03", "least_change_taken_as_resolved": "0.65 eV"}}, "failed": {"barrier for electrons": "an error in a change of 1.63 eV, against a bar of 0.50 and 1.60 for predicting no change"}}, "known_limit": "Against 12 measured cases on GaN and SiC, ten of this method's conduction edges were within about 0.8 eV, as often high as low. MgO's was about 3 eV too low, and that of an oxide of Al and Ti 1.5 eV too high. So a change in the barrier for electrons between insulators was no better than predicting none. Where our DFT code holds a lanthanide's 4f shell in the core, it uses pslibrary's PAW files with an added f projector. That projector was set by agreement with VASP, so a repeat in VASP isn't wholly independent.", "caveats": ["The learned potential treated Nd as La. DFT has Nd with its 4f shell in the core, so the edges leave out any 4f levels.", "By our own rule, a cell is partly crystallised if its cations' strongest Bragg peak is over half a perfect crystal's. Glassy ones have 0.15 to 0.4 of it, and some lie between.", "The hybrid's gaps of these glasses can miss those of real films by about 2 eV either way. Silica's is 9.9 eV against a measured 8.9 (Afanas'ev and Stesmans, 2000), and MgO's barriers on GaN are 2.3 eV for holes and 0.1 for electrons, against a measured 1.2 and 2.8 (Supardan and colleagues, 2019)."], "quench_ps": 13.8, "partly_crystallised": false, "density_g_cm3": 4.122, "optical_permittivity_zz": 4.205, "gap_ev": {"r2scan": 4.021, "hse06": 5.173, "dielectric_dependent_pbe0": 5.814, "dielectric_dependent_pbe0_with_vibrations": 5.582}, "cations": {"Nd": {"anions_around": 7.25, "median_bond_angstrom": 2.43}, "Sc": {"anions_around": 5.921, "median_bond_angstrom": 2.121}}, "largest_force_left_ev_angstrom": 0.046, "structure_from_learned_potential": {"lattice_angstrom": [[11.075, 0.0, 0.0], [0.0, 11.075, 0.0], [0.0, 0.0, 11.075]], "sites_fractional": [["O", 0.793, 0.0623, 0.153], ["Sc", 0.0653, 0.3393, 0.6436], ["Sc", 0.839, 0.8813, 0.0584], ["Sc", 0.7754, 0.4715, 0.2101], ["Sc", 0.3739, 0.0362, 0.3264], ["O", 0.6821, 0.8734, 0.4129], ["O", 0.209, 0.2676, 0.5492], ["Sc", 0.7914, 0.7389, 0.3765], ["O", 0.1956, 0.5968, 0.1768], ["O", 0.651, 0.8952, 0.0509], ["Sc", 0.7749, 0.7313, 0.7104], ["O", 0.1802, 0.0236, 0.7047], ["O", 0.6762, 0.1927, 0.3893], ["Sc", 0.5293, 0.3924, 0.0111], ["O", 0.4474, 0.1057, 0.4863], ["O", 0.9747, 0.6229, 0.3546], ["O", 0.3916, 0.5488, 0.8542], ["O", 0.1248, 0.2716, 0.8013], ["O", 0.0528, 0.7723, 0.0253], ["Sc", 0.0068, 0.4014, 0.0244], ["O", 0.1619, 0.5101, 0.958], ["O", 0.9424, 0.0159, 0.7508], ["Sc", 0.5996, 0.4926, 0.427], ["O", 0.6929, 0.1309, 0.8784], ["O", 0.3107, 0.8192, 0.9693], ["O", 0.3442, 0.2311, 0.2339], ["O", 0.4543, 0.5683, 0.6074], ["Sc", 0.9806, 0.4294, 0.3748], ["O", 0.0397, 0.8496, 0.4899], ["O", 0.8007, 0.4309, 0.409], ["O", 0.6518, 0.5288, 0.0579], ["Sc", 0.056, 0.8993, 0.6625], ["Sc", 0.7749, 0.5812, 0.9425], ["Sc", 0.251, 0.4069, 0.1786], ["O", 0.4815, 0.347, 0.4287], ["O", 0.694, 0.6249, 0.2872], ["O", 0.6078, 0.4193, 0.2557], ["O", 0.4133, 0.8785, 0.3953], ["Sc", 0.3197, 0.6577, 0.6965], ["O", 0.407, 0.8104, 0.7062], ["Sc", 0.5432, 0.4729, 0.7299], ["Sc", 0.763, 0.03, 0.7476], ["O", 0.221, 0.6521, 0.521], ["O", 0.3852, 0.2846, 0.9386], ["O", 0.2002, 0.4809, 0.6982], ["O", 0.9838, 0.0043, 0.0192], ["Sc", 0.8003, 0.3007, 0.8422], ["Nd", 0.5287, 0.9109, 0.5682], ["O", 0.445, 0.3025, 0.6889], ["Sc", 0.4987, 0.1824, 0.8304], ["Sc", 0.0412, 0.666, 0.523], ["Sc", 0.3129, 0.1536, 0.0581], ["O", 0.5925, 0.2537, 0.0953], ["O", 0.4628, 0.0568, 0.9754], ["Sc", 0.294, 0.1181, 0.5961], ["Sc", 0.1452, 0.2085, 0.3711], ["O", 0.9064, 0.564, 0.0926], ["Sc", 0.0173, 0.9488, 0.3409], ["O", 0.8834, 0.8319, 0.2323], ["O", 0.9545, 0.7328, 0.6792], ["Sc", 0.9429, 0.157, 0.1285], ["Sc", 0.7142, 0.0215, 0.319], ["O", 0.9224, 0.3473, 0.1935], ["O", 0.4473, 0.5794, 0.3568], ["O", 0.7082, 0.5709, 0.7634], ["Sc", 0.3118, 0.6328, 0.0227], ["Sc", 0.4536, 0.8931, 0.0728], ["O", 0.4211, 0.0555, 0.7257], ["O", 0.2081, 0.0492, 0.9462], ["Nd", 0.2939, 0.7325, 0.3344], ["O", 0.2165, 0.0549, 0.4318], ["O", 0.1642, 0.395, 0.3368], ["Sc", 0.0279, 0.686, 0.1843], ["Sc", 0.3058, 0.9239, 0.8092], ["Sc", 0.5373, 0.2509, 0.2733], ["Nd", 0.04, 0.6577, 0.8585], ["Sc", 0.059, 0.1124, 0.8644], ["Sc", 0.5331, 0.5931, 0.1981], ["O", 0.6927, 0.1264, 0.6176], ["O", 0.8721, 0.3039, 0.6737], ["O", 0.0666, 0.0987, 0.2438], ["Sc", 0.1521, 0.9184, 0.0718], ["Sc", 0.2578, 0.3981, 0.848], ["O", 0.4019, 0.4873, 0.1048], ["O", 0.9943, 0.4901, 0.5583], ["Sc", 0.8261, 0.1992, 0.4958], ["O", 0.6849, 0.8794, 0.71], ["O", 0.8297, 0.7476, 0.9045], ["O", 0.1745, 0.7856, 0.757], ["O", 0.8742, 0.0481, 0.4133], ["Nd", 0.3124, 0.4475, 0.5023], ["O", 0.1579, 0.2945, 0.0755], ["O", 0.7683, 0.6508, 0.5391], ["O", 0.4284, 0.727, 0.145], ["O", 0.6476, 0.4034, 0.5887], ["Sc", 0.6353, 0.0817, 0.0545], ["O", 0.9946, 0.2658, 0.4606], ["O", 0.5456, 0.0566, 0.2319], ["Sc", 0.8107, 0.4798, 0.5983], ["Sc", 0.5566, 0.2377, 0.5519], ["O", 0.9301, 0.2368, 0.9593], ["O", 0.1278, 0.8379, 0.242], ["O", 0.6226, 0.3565, 0.8578], ["O", 0.8971, 0.4589, 0.8801], ["O", 0.3135, 0.9849, 0.157]]}, "structure_after_r2scan": {"lattice_angstrom": [[10.753, 0.155, 0.417], [0.155, 11.262, -0.412], [0.417, -0.412, 10.987]], "sites_fractional": [["O", 0.7979, 0.0651, 0.154], ["Sc", 0.0563, 0.3519, 0.673], ["Sc", 0.8542, 0.87, 0.0466], ["Sc", 0.7702, 0.4878, 0.2073], ["Sc", 0.3729, 0.031, 0.3346], ["O", 0.6725, 0.8833, 0.4122], ["O", 0.1843, 0.2798, 0.5383], ["Sc", 0.7832, 0.745, 0.3744], ["O", 0.1962, 0.6147, 0.1745], ["O", 0.6629, 0.8936, 0.0349], ["Sc", 0.7824, 0.7478, 0.7309], ["O", 0.1841, 0.0067, 0.7099], ["O", 0.6715, 0.1933, 0.3893], ["Sc", 0.5469, 0.3877, 0.0337], ["O", 0.4245, 0.1165, 0.497], ["O", 0.9628, 0.62, 0.3411], ["O", 0.3893, 0.5628, 0.8439], ["O", 0.1589, 0.2495, 0.7816], ["O", 0.0568, 0.7757, 0.0246], ["Sc", 0.0099, 0.3902, 0.0159], ["O", 0.172, 0.4848, 0.9739], ["O", 0.9462, 0.9834, 0.7634], ["Sc", 0.5752, 0.4923, 0.4291], ["O", 0.7033, 0.1315, 0.8653], ["O", 0.3348, 0.8213, 0.9684], ["O", 0.3404, 0.2181, 0.2497], ["O", 0.4648, 0.554, 0.5957], ["Sc", 0.9708, 0.4255, 0.3566], ["O", 0.05, 0.8386, 0.4944], ["O", 0.782, 0.4549, 0.4012], ["O", 0.6589, 0.54, 0.0667], ["Sc", 0.0751, 0.8697, 0.6747], ["Sc", 0.7759, 0.5598, 0.9255], ["Sc", 0.2395, 0.4344, 0.1549], ["O", 0.4688, 0.3486, 0.4331], ["O", 0.6685, 0.6291, 0.3107], ["O", 0.5958, 0.4178, 0.2408], ["O", 0.3968, 0.8821, 0.4113], ["Sc", 0.3319, 0.6674, 0.6949], ["O", 0.4231, 0.8132, 0.6977], ["Sc", 0.5449, 0.4777, 0.7365], ["Sc", 0.7828, 0.0395, 0.7103], ["O", 0.2079, 0.6528, 0.5358], ["O", 0.394, 0.2866, 0.9555], ["O", 0.1855, 0.4818, 0.7144], ["O", 0.9893, 0.003, 0.0134], ["Sc", 0.8101, 0.2838, 0.8382], ["Nd", 0.5261, 0.9358, 0.5721], ["O", 0.4394, 0.3179, 0.715], ["Sc", 0.5079, 0.1713, 0.8326], ["Sc", 0.0152, 0.6614, 0.5185], ["Sc", 0.3153, 0.153, 0.0671], ["O", 0.593, 0.2373, 0.0937], ["O", 0.4729, 0.0512, 0.9702], ["Sc", 0.2637, 0.1351, 0.6149], ["Sc", 0.1578, 0.2185, 0.3477], ["O", 0.9143, 0.5557, 0.0691], ["Sc", 0.0425, 0.9725, 0.3755], ["O", 0.8601, 0.8145, 0.2162], ["O", 0.9705, 0.7184, 0.6953], ["Sc", 0.9514, 0.1596, 0.1322], ["Sc", 0.7159, 0.0194, 0.3153], ["O", 0.9099, 0.3563, 0.182], ["O", 0.4139, 0.5751, 0.3571], ["O", 0.7056, 0.5844, 0.7524], ["Sc", 0.3212, 0.649, 0.0229], ["Sc", 0.4655, 0.894, 0.0744], ["O", 0.4091, 0.067, 0.7319], ["O", 0.215, 0.0481, 0.9528], ["Nd", 0.2724, 0.7405, 0.352], ["O", 0.1915, 0.0639, 0.4354], ["O", 0.1634, 0.4111, 0.3272], ["Sc", 0.02, 0.6947, 0.1803], ["Sc", 0.3185, 0.9273, 0.8205], ["Sc", 0.5347, 0.245, 0.2747], ["Nd", 0.0525, 0.6376, 0.8617], ["Sc", 0.0654, 0.0942, 0.861], ["Sc", 0.5206, 0.6027, 0.2071], ["O", 0.6574, 0.129, 0.6228], ["O", 0.8912, 0.2371, 0.6715], ["O", 0.0779, 0.0827, 0.2279], ["Sc", 0.148, 0.9308, 0.0882], ["Sc", 0.2826, 0.3864, 0.8353], ["O", 0.4056, 0.5011, 0.095], ["O", 0.9823, 0.4773, 0.5517], ["Sc", 0.822, 0.2069, 0.4929], ["O", 0.6944, 0.8939, 0.6994], ["O", 0.8368, 0.725, 0.908], ["O", 0.1894, 0.7782, 0.781], ["O", 0.8678, 0.0412, 0.4352], ["Nd", 0.2853, 0.4561, 0.4973], ["O", 0.1489, 0.284, 0.0934], ["O", 0.8033, 0.678, 0.5447], ["O", 0.4255, 0.7384, 0.1549], ["O", 0.6568, 0.3909, 0.5909], ["Sc", 0.6525, 0.0733, 0.0409], ["O", 0.9737, 0.2578, 0.3981], ["O", 0.5473, 0.0483, 0.2342], ["Sc", 0.7969, 0.5059, 0.5839], ["Sc", 0.5413, 0.2447, 0.5552], ["O", 0.937, 0.2287, 0.9537], ["O", 0.1174, 0.8432, 0.25], ["O", 0.6495, 0.3846, 0.8695], ["O", 0.922, 0.4397, 0.8435], ["O", 0.3158, 0.9883, 0.162]]}, "run_times": ["r²SCAN and HSE06 on the channel's crystal in our DFT code (4 atoms): 11 s on 16 vCPUs (Intel Xeon).", "melt and quench of the insulator on the channel with PET-MAD, 10 runs (287 atoms): 854 to 2,397 s each on 16 vCPUs (AMD EPYC, Intel Xeon).", "r²SCAN relaxation of the stack in our DFT code, 10 runs (377 atoms): 434 to 1,549 s each on 16 vCPUs (Intel Xeon).", "melt, quench and vibrations of the glass with PET-MAD, on its energy's gradient, 6 runs (105 atoms): 2,970 to 3,325 s each on 4 vCPUs (AMD EPYC).", "r²SCAN relaxation of the glass in our DFT code, 6 runs (105 atoms): 116 to 597 s each on 16 vCPUs (AMD EPYC).", "levels of the glass in our DFT code, once with HSE06 and twice with dielectric-dependent PBE0, 6 runs (105 atoms): 221 to 274 s each on 16 vCPUs (AMD EPYC)."]}